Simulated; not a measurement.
{"formula": "Pd2Al", "space_group": "Pnma", "property": "relaxed structure and ground state", "method": {"name": "r²SCAN+D3", "program": "dft", "in_general": "The crystal is relaxed with density functional theory in a plane-wave PAW code, using r²SCAN+D3, with spin. That is r²SCAN, a meta-GGA functional, with the D3(BJ) correction for dispersion forces. DFT starts from a learned potential's guess (PET-MAD or PET-OMat) where that lies near the starting structure, and from the starting structure too where the guess goes far. A few collinear magnetic orders are tried wherever a moment survives, and the relaxation keeps the starting symmetry unless such an order lowers it. All this is at 0 K, for perfectly ordered crystals, without zero-point energy, spin–orbit coupling or a Hubbard U. D3 adds an attraction between pairs of atoms, whose strength goes by their elements and their numbers of neighbours. It is used with Becke–Johnson damping and without its three-body term. D4 has one, but its pair terms differ too, since they depend on charges and have other fitted numbers. In the binding between layers, chains or molecules, that difference outweighed the triples in about half of 38 crystals that we compared. For some elements the pairs' strength can change abruptly with the number of neighbours, which put steps of up to 75 meV per atom in the energies of their measured crystals as we scaled the cells. Such steps turned up with Cr, Mn, Fe, Co, Ni, Ge, Mo, Tc, Ru, Pd, In, Sn, W, Re, Tl and Pb, though seldom with some of them."}, "notes": ["The dispersion term of r²SCAN+D3 can change abruptly with an atom's number of neighbours. As we scaled measured crystals' cells, this put steps of up to 2 meV per atom in the energies of some with Pd. We didn't check this crystal or its elements' references for such a step. One could make its cell and energy wrong."], "values": {"volume_Å3_per_atom": 14.08, "density_g_per_cm3": 9.42, "formation_energy_eV_per_atom": -0.839, "band_gap_eV": 0.0, "magnetic_order": "none"}, "structure": {"cell": {"a": 5.38, "b": 4.057, "c": 7.744}, "sites": [["Pd", "4c", 0.0415, 0.25, 0.2125], ["Pd", "4c", 0.1656, 0.25, 0.567], ["Al", "4c", 0.1937, 0.25, 0.896]], "relaxed_in": "r²SCAN+D3", "starting_structure": "a calculated one from the Materials Project", "before_relaxation": {"space_group": "Pnma", "cell": {"a": 5.42, "b": 4.072, "c": 7.813}, "sites": [["Pd", "4c", 0.0426, 0.25, 0.2118], ["Pd", "4c", 0.1658, 0.25, 0.5661], ["Al", "4c", 0.1946, 0.25, 0.8949]]}}, "notes_on_the_results": {"notes": ["Relaxed Pd₂Al: space group Pnma, 12 atoms in the primitive cell, 14.08 Å³ per atom, 9.42 g/cm³", "Neighbours: Pd1 has 5 Al (2 at 2.53, 1 at 2.58 and 2 at 2.86 Å) and 8 Pd at 2.75 to 2.96 Å. Pd2 has 5 Al (2 at 2.54, 2 at 2.55 and 1 at 2.86 Å) and 8 Pd at 2.80 to 2.96 Å. Al has 10 Pd at 2.53 to 2.86 Å. The shortest Al–Al distance is 3.32 Å.", "Formation energy: −0.839 eV per atom, from fcc Pd (space group Fm-3m, ferromagnetic in r²SCAN+D3, unlike the real metal; the moments lower it by about 10 meV per atom) and fcc Al (space group Fm-3m).", "Magnetism: no moments. No lower state came from starting with parallel spins.", "Band gap (r²SCAN+D3): none, so it is a metal. The density of states at the Fermi level, averaged over about 0.1 eV, is 0.37 per eV per atom."]}, "run_times": {"this_calculation": ["r²SCAN+D3 single point, 4 runs (12 atoms): from 13 s to 27 s (both of those: 210 k-points, spin-polarised, light settings) on 4 vCPUs (AMD EPYC), summing to 74 s.", "r²SCAN+D3 single point (12 atoms, 540 k-points): 7 s on 16 vCPUs (AMD EPYC).", "r²SCAN+D3 relaxation, 2 runs (12 atoms): 6 s (240 k-points, 6 steps) and 18 s (540 k-points, 4 steps) on 16 vCPUs.", "r²SCAN+D3 single point with band energies (12 atoms, 280 k-points, bands at 240 k-points): 8 s on 16 vCPUs (AMD EPYC).", "s-dftd3, D3 dispersion energies at several volumes (12 atoms): 1 s on 4 vCPUs (AMD EPYC).", "Together these used 15 vCPU-minutes."]}}